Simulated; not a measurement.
{"material": "amorphous Si at 2.378 g/cm³", "nominal_atomic_percent": {"Si": 100.0}, "how_its_cells_were_made": "Learned potentials (NEPs) cooled 6 melts of about 100 atoms (starting temperature 1700 to 2000 K) at 1.5 to 6.8 K/ps, at the stated density. Of several coolings of each, the amorphous one of lowest energy was annealed by the learned potential PET-MAD. The amorphous ones were 6 from NEP89. VASP, in r²SCAN+rVV10 without spin, then relaxed each glass's atoms at 0 K. Springs hindered gas molecules from forming while it was hot. The density is an input. So fast a quench leaves far more dangling bonds than a real film has, and the composition may really crystallise or unmix.", "cell": "Number 6 of 6. One cell's values scatter about the glass's.", "atoms_in_the_cell": {"Si": 100}, "structure": {"method": "A learned potential's quench, last relaxed in r²SCAN+rVV10 by our DFT code.", "cubic_cell_side_angstrom": 12.517, "positions_angstrom": {"Si": [[2.78, 10.5, 6.45], [11.58, 8.18, 3.6], [9.84, 8.78, 2.14], [6.36, 6.32, 10.81], [7.23, 3.02, 2.34], [6.46, 8.15, 2.01], [7.9, 7.9, 11.57], [6.38, 7.19, 4.13], [10.8, 9.32, 0.06], [9.58, 0.28, 1.48], [1.53, 10.38, 11.99], [4.92, 11.94, 9.05], [10.95, 11.67, 12.51], [3.84, 2.14, 3.88], [1.39, 12.18, 2.87], [9.13, 11.93, 6.63], [6.1, 8.73, 5.81], [7.84, 4.51, 10.63], [4.46, 5.86, 3.81], [7.64, 1.42, 0.61], [10.36, 12.51, 10.46], [4.24, 12.34, 0.38], [4.55, 3.09, 11.19], [3.81, 8.3, 9.27], [6.84, 0.66, 9.54], [4.71, 5.3, 7.52], [0.25, 1.02, 6.1], [6.64, 10.45, 2.07], [2.19, 1.57, 7.45], [10.6, 2.27, 10.2], [2.99, 7.21, 2.5], [8.32, 11.45, 9.98], [6.68, 4.39, 6.73], [3.99, 4.24, 0.67], [9.0, 6.59, 7.25], [8.75, 4.89, 2.02], [8.84, 10.89, 2.7], [7.99, 1.2, 7.62], [3.27, 6.12, 5.82], [1.8, 3.66, 1.37], [4.39, 6.29, 12.12], [12.38, 5.03, 11.59], [12.08, 9.67, 5.42], [9.83, 2.74, 4.62], [5.06, 3.8, 2.74], [4.38, 8.14, 0.93], [0.6, 12.14, 0.67], [0.04, 5.17, 1.35], [0.42, 8.43, 12.48], [6.12, 10.96, 5.23], [0.14, 4.45, 7.1], [7.43, 8.27, 7.66], [10.82, 1.9, 2.66], [7.89, 5.84, 5.31], [9.65, 4.97, 4.14], [0.29, 2.91, 10.61], [3.76, 10.15, 12.38], [8.1, 11.95, 4.6], [1.25, 1.82, 12.47], [1.55, 3.43, 8.69], [8.71, 10.17, 8.09], [3.56, 4.43, 9.39], [11.23, 2.7, 6.49], [8.36, 4.64, 8.36], [3.65, 0.2, 2.61], [1.51, 10.47, 4.47], [12.41, 8.42, 7.4], [4.67, 11.81, 6.75], [5.69, 7.09, 8.68], [11.61, 6.15, 4.73], [1.23, 5.06, 5.12], [2.85, 6.46, 10.39], [3.19, 1.23, 11.37], [3.23, 9.1, 3.78], [11.37, 6.39, 7.09], [2.76, 0.22, 9.32], [6.47, 11.92, 0.32], [1.81, 3.26, 3.68], [8.37, 7.13, 1.22], [3.8, 8.44, 5.93], [10.65, 3.82, 1.24], [11.75, 11.42, 8.96], [9.66, 2.73, 8.15], [7.73, 1.78, 4.32], [10.04, 4.13, 11.48], [0.33, 1.48, 3.79], [0.57, 7.05, 10.58], [10.76, 9.35, 8.82], [10.99, 6.12, 9.87], [6.44, 2.19, 6.2], [4.94, 10.03, 10.39], [4.19, 1.51, 6.14], [4.76, 10.84, 3.38], [1.33, 10.95, 9.75], [11.46, 11.7, 6.61], [10.04, 8.11, 10.69], [7.08, 10.13, 11.38], [1.94, 9.3, 8.24], [0.7, 7.35, 2.03], [6.85, 2.42, 11.1]]}}, "density": {"method": "It's an input.", "g_per_cm3": 2.38}, "pressure": {"method": "The static pressure at that density, in r²SCAN+rVV10 by our DFT code.", "known_error": "It was within 1.5 GPa of VASP's in 19 films. It depends on the quench, and isn't a prediction of a deposited film's stress.", "gpa": 2.7}, "thermal_conductivity": {"method": "Calculated by the harmonic theory of Allen and Feldman, in r²SCAN+rVV10 without spin, by our plane-wave PAW DFT code. That relaxed the cell's atoms again at its volume, to 0.003 eV/Å, and found its force constants by perturbation theory, at 500 eV and the k-point (¼, ¼, ¼). They were interpolated to 4×4×4 wavevectors, with the long-ranged forces of the Born charges. A mode's diffusivity sums its couplings to the others by the heat flux, and we gave that sum's delta function a Gaussian's standard deviation of 1.2 meV, which is four spacings of the lower half of the modes. The modes have Bose–Einstein statistics, and the structure is frozen at every temperature. Anharmonicity, the long free paths of sound waves, any electrons' heat and a film's interfaces are left out.", "known_error": "It failed its check, and can read far too low. For 17 films of silicon nitride, silicon and carbon at room temperature, it gave a median 0.7 of the measured value, and 0.4 to 1.0 for eight in ten. It told them apart no better than one constant does. Hydrogenated silicon came out at a third of the measured value, and a bulk diamond-like carbon at under a tenth. Three carbon films read 0.8 to 1.5 at room temperature, and 0.4 to 0.9 at 100 K.", "cautions": ["Some of these results are doubtful; see the notes after them."], "at_300_k_w_per_m_k": 0.919, "along_x_y_and_z_at_300_k_w_per_m_k": [0.969, 0.919, 0.869], "by_temperature_w_per_m_k": {"100 K": 0.527, "150 K": 0.711, "200 K": 0.817, "250 K": 0.88, "300 K": 0.919, "400 K": 0.963, "500 K": 0.984, "600 K": 0.997}, "notes_on_the_results": {"cautions": ["In this cell, halving or doubling the Gaussian changes the value at 300 K by 19%.", "In this cell, halving or doubling the Gaussian changes the value at 100 K by 24%."]}}, "dielectric_response": {"method": "Perturbation theory in r²SCAN+rVV10 by our DFT code, on a shifted 2×2×2 mesh, with the ions' part from the harmonic modes at Γ. One soft mode can dominate that part in a cell.", "known_error": "These weren't checked against measurements, and defect levels in a quenched cell's gap can inflate them. In 16 cells the electronic constant was a median 7% above that of a method in VASP, and the static one 11%.", "electronic_dielectric_constant": 16.6, "static_dielectric_constant": 17.0, "mean_born_charges_e": {"Si": 0.0}}, "run_times": ["r²SCAN+rVV10 relaxation, perturbation theory with a field and Allen–Feldman sums in our DFT code (100 atoms): 1,527 s on 16 vCPUs (AMD EPYC)."]}